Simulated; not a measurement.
{"formula": "Ga2SnTe", "space_group": "I-42d", "property": "surface energy and band edges", "of": {"face": "(0 0 1)", "termination": "half a plane of Ga, with SnTe at 1.55 Å beneath it as cut"}, "method": {"name": "r²SCAN+rVV10 on a slab, with HSE06 for the band edges that are marked so", "program": "dft", "known_error": "In our tests on ten faces, ionisation energies were on average 0.4 eV off in HSE06 and 0.8 in r²SCAN, and up to 1.1 and 1.7 too low (MgO), and seven faces' affinities 0.3 and 0.4 eV off on average, and up to 0.9 and 1.2; the surface energy is untested."}, "notes": ["The band edges are the crystal's own, and leave out the face's states in the gap.", "The cut leaves half of one plane on each side, and a face that ends in a whole plane can have very different values.", "The cut breaks 5.3 Ga–Sn (2.61 Å) and 5.3 Ga–Te (2.74 Å) bonds per nm², for the two new faces together.", "The slab is bare and stoichiometric. A learned potential (PET-OMat) chose its cut and starting positions, from which r²SCAN+rVV10 relaxed it, with its middle held. A reconstruction may have been missed.", "The remaining notes are on the crystal's structure and ground state.", "The ground state's two gaps alone don't show whether spin–orbit coupling has inverted the bands.", "With spin–orbit coupling a gap in r²SCAN+rVV10 is usually too narrow, unless the bands are inverted, so it needn't be nearer the real one than the gap without."], "caution": "Some of these results are doubtful; see the notes after them.", "values": {"surface_energy_J_per_m2": 0.77, "ionisation_energy_eV": 4.43, "electron_affinity_eV": 4.05, "ionisation_energy_hse06_eV": 4.52, "electron_affinity_hse06_eV": 3.82, "gap_at_face_eV": 0.26, "empty_surface_states_below_conduction_bottom_eV": 0.13, "tensile_surface_stress_averaged_over_directions_N_per_m": 0.4, "outer_atoms_move_out_from_slab_middle_A": {"Ga": -1.37}}, "structure": {"cell": {"a": 6.16, "c": 12.425}, "sites": [["Ga", "8d", 0.2319, 0.25, 0.125], ["Sn", "4a", 0, 0, 0], ["Te", "4b", 0, 0, 0.5]], "relaxed_in": "r²SCAN+rVV10", "starting_structure": "a calculated one from the Alexandria database", "slab": {"atoms": 32, "thickness_A": 24.8, "surface_cell": {"a": 6.16, "b": 6.16, "gamma": 90.0}}}, "ground_state": {"method": "r²SCAN+rVV10", "program": "dft", "energy_above_hull_meV_per_atom": 41, "magnetic_order": "none"}, "notes_on_the_results": {"notes": ["Those differ slightly, which adds to the error of any difference between the runs, and can by itself fail a check.", "Relaxing moves Ga atoms by up to 1.4 Å, so the values are of a face that has rearranged, and may no longer end as it was cut.", "The values leave out spin–orbit coupling, which takes the crystal's gap from 0.38 to 0.21 eV, and can move both band edges. If it inverts the bands, the real face may have states that cross the gap.", "Another cut of this face, which the learned potential puts about as low or lower, wasn't calculated to the end or failed a check.", "The remaining notes are on the crystal's structure and ground state.", "In r²SCAN+rVV10, a gap as narrow as this crystal's is often half the real one, or less."]}, "run_times": {"this_property": ["The learned potential PET-OMat, first guess at the structure, which DFT may not use (8 atoms): 7 s on 4 vCPUs (Intel Xeon).", "The learned potential PET-OMat, screening and relaxations of candidate slabs, 3 runs (at most 128 atoms): from 47 s (1 face) to 5.2 min (13 faces) on 16 vCPUs (AMD EPYC), summing to 7.2 min.", "r²SCAN+rVV10 relaxation in a fixed cell, 2 runs (24 atoms, cell with vacuum): 2.2 min (9 k-points, 5 steps) and 3.2 min (16 k-points, 7 steps) on 4 vCPUs (Intel Xeon).", "r²SCAN+rVV10 relaxation in a fixed cell, 2 runs (cell with vacuum): 5 s (40 atoms, 9 k-points, 6 steps) and 6 s (48 atoms, 6 k-points, 7 steps) on one H100 GPU.", "r²SCAN+rVV10 relaxation in a fixed cell (48 atoms, 15 k-points, cell with vacuum, 5 steps): 71 s on 16 vCPUs (AMD EPYC 9R45).", "r²SCAN+rVV10 single point, 7 runs: from 10 s (8 atoms, 128 k-points) to 2.6 min (16 atoms, 525 k-points) on 4 vCPUs, summing to 7.6 min.", "r²SCAN+rVV10 single point (48 atoms, 35 k-points, cell with vacuum): 2.4 min on 16 vCPUs (AMD EPYC).", "r²SCAN+rVV10 single point with band energies, 3 runs (cell with vacuum): from 66 s (32 atoms, 25 k-points, bands at 16 k-points) to 3.2 min (64 atoms, 15 k-points, bands at 14 k-points) on 16 vCPUs (Intel Xeon), summing to 6.1 min.", "HSE06 single point with band energies (8 atoms, 75 k-points, bands at 2 k-points): 25 s on 16 vCPUs (AMD EPYC).", "r²SCAN+rVV10 single point with band energies (8 atoms, 75 k-points, bands at 1 k-point): 9 s on 4 vCPUs (Intel Xeon Platinum 8488C).", "HSE06 single point (24 atoms, 9 k-points, cell with vacuum): 5.3 min on 16 vCPUs (AMD EPYC).", "r²SCAN+rVV10 relaxation in a fixed cell, 7 runs (cell with vacuum): from 59 s (24 atoms, 30 k-points, 4 steps) to 2.5 min (80 atoms, 15 k-points, 6 steps) on 16 vCPUs, summing to 13 min.", "r²SCAN+rVV10 single point, 16 runs: from 17 s (24 atoms, 12 k-points, cell with vacuum) to 8.2 min (80 atoms, 35 k-points, cell with vacuum) on 16 vCPUs (Intel Xeon), summing to 35 min.", "r²SCAN+rVV10 single point, 3 runs: from 49 s (8 atoms, 140 k-points) to 73 s (16 atoms, 105 k-points) on 4 vCPUs (Intel Xeon), summing to 2.9 min.", "HSE06 single point, 4 runs (cell with vacuum): from 64 s (24 atoms, 9 k-points) to 14 min (48 atoms, 6 k-points) on 16 vCPUs (Intel Xeon), summing to 28 min.", "Together these used 27 vCPU-hours and 12 s of an H100.", "These runs were for 6 cuts of its faces together."]}}